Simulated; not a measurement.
{"material": "amorphous Ge₂₄Sb₁₃Te₆₃", "nominal_atomic_percent": {"Ge": 24.0, "Sb": 13.0, "Te": 63.0}, "how_its_cells_were_made": "A learned potential (a NEP) cooled 6 melts of about 101 atoms (starting temperature 1200 K) at 0.7 K/ps, under 0.3 GPa, and another, PET-MAD, annealed them. VASP, in r²SCAN+rVV10 without spin, then relaxed each glass's atoms and volume at 0 K. The melts were cooled under a load, which was chosen to bring six trial glasses near their measured densities. So fast a quench leaves more disorder than a real glass has, and the composition may really crystallise or unmix.", "cells": 4, "density": {"method": "The volume that VASP's r²SCAN+rVV10 gave after the learned potential's quench.", "known_error": "It was about 4% under the measured density in 32 chalcogenide glasses and films.", "g_per_cm3": 5.64}, "thermal_conductivity": {"method": "Calculated by the harmonic theory of Allen and Feldman, in r²SCAN+rVV10 without spin, by our plane-wave PAW DFT code. That relaxed each cell's atoms again at its volume, to 0.003 eV/Å, and found its force constants by perturbation theory, at 300 eV and Γ. They were interpolated to 4×4×4 wavevectors, with the long-ranged forces of the Born charges. Those forces are left out in cells 2, 3 and 4, where the filled and empty levels at that k-point, which may be a defect's, lie within 0.5 eV, and the levels there are smeared by 0.05 eV. A mode's diffusivity sums its couplings to the others by the heat flux, and we gave that sum's delta function a Gaussian's standard deviation of 0.27 to 0.29 meV, which is four spacings of the lower half of the modes. The modes have Bose–Einstein statistics, and the structure is frozen at every temperature. Anharmonicity, the long free paths of sound waves, any electrons' heat and a film's interfaces are left out. In cell 3, the few modes under 5 cm⁻¹ are counted as carrying no heat, since the interpolation doesn't give them reliably. We do that in any cell where they would carry over a tenth of it.", "known_error": "It usually reads low, and it failed its check on changes. For about 35 chalcogenide glasses and films at room temperature, it gave a median of about 0.75 of the measured value, and 0.6 to 1.15 for eight in ten. Most bulk selenides read about 0.7, as did Ge₂Sb₂Te₅, the best-measured film, while one laboratory's films and two Te-rich glasses mostly read high. It followed the changes among bulk Ge–Ga–Se glasses, but among like tellurides it did worse than assuming none. Other temperatures are unchecked, and many such glasses soften or crystallise below 600 K.", "numerical_tests": "In tests on about ten chalcogenide cells, another k-point moved the value at 300 K by up to 4%, and the recommended 500 eV by about 1% at most. Leaving out the Born charges' forces lowered it by 2 to 6%. VASP's force constants, with our own sum, gave 7% more in one cell. Twice the atoms moved GeSe₂'s by −1 ± 3%.", "cautions": ["Some of these results are doubtful; see the notes after them."], "at_300_k_w_per_m_k": 0.149, "its_standard_error_over_the_cells": 0.004, "by_cell_at_300_k_w_per_m_k": {"1": 0.138, "2": 0.154, "3": 0.148, "4": 0.155}, "thermal_diffusivity_at_300_k_mm2_per_s": 0.123, "by_temperature_w_per_m_k": {"100 K": 0.139, "150 K": 0.145, "200 K": 0.147, "250 K": 0.148, "300 K": 0.149, "400 K": 0.149, "500 K": 0.15, "600 K": 0.15}, "notes_on_the_results": {"cautions": ["In cell 3, some interpolated modes away from Γ are imaginary, and are left out.", "With the modes under 5 cm⁻¹ left in, halving or doubling the Gaussian changes the value at 300 K by 16% in cell 3. Without them its effect is untested."]}}, "minimum_thermal_conductivity": {"method": "Cahill and Pohl's formula, for comparison, with the speeds of sound from Voigt's averages of VASP's r²SCAN+rVV10 elastic constants. For those a learned potential proposed how the ions follow a strain.", "known_error": "It reads high. For about 35 chalcogenides, the value at 300 K was a median 1.3 times the measured one, and 1.1 to 2.1 for eight in ten. Such cells' Young's moduli average about 14% under the measured ones, so the speeds are probably a little low.", "longitudinal_and_transverse_speeds_km_per_s": [2.31, 1.23], "at_300_k_w_per_m_k": 0.25, "at_high_temperature_w_per_m_k": 0.26}, "thermodynamics": {"method": "Our harmonic sums over the same r²SCAN+rVV10 modes of our DFT code, at constant volume.", "known_error": "They weren't checked against measurements. They leave out anharmonicity, expansion, the glass transition and the configurational entropy.", "heat_capacity_j_per_g_k": {"100 K": 0.179, "150 K": 0.199, "200 K": 0.207, "250 K": 0.212, "300 K": 0.214, "400 K": 0.216, "500 K": 0.217, "600 K": 0.218}, "vibrational_entropy_at_300_k_j_per_k_and_mole_of_atoms": 48.4, "zero_point_energy_mev_per_atom": 18.8}, "vibrations": {"method": "Our sums over the same harmonic r²SCAN+rVV10 modes and Allen–Feldman diffusivities of our DFT code, with the cells pooled. A participation ratio is 1 where all atoms share a mode's energy equally.", "known_error": "They weren't checked against measurements. In four cells of various glasses, VASP's wavenumbers agreed within about 5 cm⁻¹ (root mean square). So small a cell describes the lowest band poorly, and overstates a localised mode's participation ratio.", "columns": ["per cent of the modes", "their mean diffusivity in mm²/s", "per cent of the conductivity at 300 K", "their mean participation ratio at Γ", "per cent of the infrared intensity at Γ, by the Born charges of cell 1"], "by_wavenumber_per_cm": {"0 to 20": [3.2, 0.465, 12.2, 0.41, 0.6], "20 to 40": [11.6, 0.273, 26.4, 0.48, 3.8], "40 to 60": [15.8, 0.188, 24.7, 0.49, 7.3], "60 to 80": [15.6, 0.137, 17.6, 0.45, 9.3], "80 to 100": [10.4, 0.088, 7.5, 0.33, 10.7], "100 to 120": [6.6, 0.05, 2.7, 0.17, 16.2], "120 to 140": [8.1, 0.05, 3.3, 0.21, 17.2], "140 to 160": [10.0, 0.046, 3.7, 0.2, 11.9], "160 to 180": [7.4, 0.025, 1.4, 0.13, 6.4], "180 to 200": [3.1, 0.006, 0.1, 0.05, 3.6], "200 to 220": [4.5, 0.006, 0.2, 0.05, 7.3], "220 to 240": [2.9, 0.007, 0.1, 0.04, 4.7], "240 to 260": [0.5, 0.003, 0.0, 0.02, 0.9], "260 to 280": [0.2, 0.0, 0.0, 0.02, 0.1]}}, "notes_on_the_results": {"remarks": ["2 of the 6 melts ended with crystallites or stacked layers, and are left out."]}, "run_times": ["r²SCAN+rVV10 relaxation, perturbation theory with a field and Allen–Feldman sums in our DFT code (105 atoms): 3,777 s on 16 vCPUs (AMD EPYC).", "r²SCAN+rVV10 relaxation, perturbation theory and Allen–Feldman sums in our DFT code, 3 runs (98 to 102 atoms): 1,081 to 4,235 s each on 16 vCPUs (AMD EPYC, Intel Xeon)."]}